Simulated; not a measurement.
{"formula": "LaSbO3", "space_group": "R3m", "property": "spin–orbit splittings at the band edges", "method": {"name": "r²SCAN with spin–orbit coupling", "program": "dft", "known_error": "In our tests on 11 semiconductors with no atom heavier than tellurium, r²SCAN's split-off energies were typically 5% under the measured ones (in Carrier and Wei, arXiv:cond-mat/0403409), while its gaps are usually too narrow, and its spin splittings have had only one test against measurement (Sakano et al., arXiv:1205.3005)."}, "notes": ["The bands, and so the gap, were made self-consistent with spin–orbit coupling, with no atom moved.", "Coordinates of k are in the reciprocal axes of the conventional cell.", "The remaining notes are on the crystal's structure and ground state.", "The gap in r²SCAN is typically 20 to 30% too narrow, by our tests."], "caution": "The crystal's structure or ground state is in some doubt; see the notes after the results.", "values": {"r²SCAN_gap_without_the_coupling_eV": 3.97, "r²SCAN_gap_with_the_coupling_eV": 3.95, "valence_top_at": "near k = (0.31, 0.39, 0.5)", "conduction_bottom_at": "zone-boundary point k = (0.5, 0, 0.5)", "valence_spin_splitting_meV": 17, "conduction_spin_splitting_meV": 0, "conduction_spin_splitting_coefficient_α_eV_Å": 0.13}, "structure": {"cell": {"a": 6.598, "c": 8.238}, "sites": [["La", "3a", 0, 0, 0], ["Sb", "3a", 0, 0, 0.3868], ["O", "9b", 0.1944, 0.8056, 0.9123]], "relaxed_in": "r²SCAN", "starting_structure": "a calculated one from the Alexandria database"}, "ground_state": {"method": "r²SCAN", "program": "dft", "energy_above_hull_meV_per_atom": 122, "magnetic_order": "none"}, "notes_on_the_results": {"notes": ["Without the coupling, neither edge is a threefold level that lies clear of the other bands, so no split-off energy is given.", "Spins at the valence edge: the band's two branches lie 17 meV apart. The edge is a valley away from the k-points at which time reversal makes them meet, so it has no linear coefficient. Of such points the band comes nearest to the edge at the zone-boundary point k = (0.5, 0, 0.5), 39 meV lower, near which its branches part by 2αk, with α of 0.27 eV Å along [0 1 0] and next to nothing across it.", "Spins at the conduction edge: the band's two branches lie within 1 meV of each other. Near the zone-boundary point k = (0.5, 0, 0.5) they part by 2αk, with a linear coefficient α of 0.13 eV Å roughly along [1 0 3], 0.08 along [0 1 0], and next to nothing at right angles to both. The spins mix Rashba's pattern with Dresselhaus's. Their component along any one axis makes up at most 73% of their squared length, with each direction of k weighted by its splitting squared. The points that are equivalent to it, or nearly, have other axes, and over them all the share is 44%. Rashba's pattern makes up 73% of the spins' squared length, with the same weights.", "The remaining notes are on the crystal's structure and ground state.", "Another structure of this formula, one built by analogy with a form of LaAsO₃, in space group P2_1/m, lies 41 meV per atom below the crystal."]}, "run_times": {"this_property": ["r²SCAN+SOC single point with band energies (5 atoms, 108 k-points, with a search for the band edges over many further k-points): 10 s on 16 vCPUs (Intel Xeon)."]}}